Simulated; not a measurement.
{"formula": "Ca2BiMnO6", "space_group": "Cmc2_1", "property": "spontaneous polarisation and its reversal", "method": {"name": "r²SCAN+U (U = 1.7 eV on Mn), by the Berry phase along a path from a relaxed non-polar structure, at 0 K", "program": "The DFT code, with our own scripts for that structure, the path, the branch and the barrier", "known_error": "In our tests on 22 ferroelectric phases, the polarisation at 0 K was typically 28% from the one measured at finite temperature and usually too high, by half or more in all five with barriers under 5 meV per atom. At worst it was 6.6 times the measured one in SrBi₂Ta₂O₉ and 3.5 times in Sn₂P₂S₆, or 1.9 and 2.3 times other published values, which we took up only after seeing those misses. No measurement tests the barrier or the field."}, "notes": ["The polarisation is the change from the reference, a non-polar structure halfway to the reversed crystal, on the one branch that the Berry phase follows over 7 points of a path from there to the crystal, which are interpolated and not relaxed. It is the charge that this route carries, and one that moves other atoms, or turns whole molecules, can give another size or the opposite sign.", "The reference is the top of the path. Another route could be easier.", "Where a cation has a lone pair, as Pb, Bi and Sn can, r²SCAN can greatly overstate the polar distortion, as it did in PbTiO₃ and Sn₂P₂S₆.", "The values leave out spin–orbit coupling.", "The remaining notes are on the crystal's structure and ground state.", "In our tests on oxides, the gap in r²SCAN with a U missed measured ones by 0.5 eV on average, and was about as often too wide as too narrow.", "r²SCAN+U can choose the wrong magnetic order, or give one to a crystal that really has none."], "caution": "Some of these results are doubtful; see the notes after them.", "structure": {"cell": {"a": 8.851, "b": 11.848, "c": 5.533}, "sites": [["Ca", "8b", 0.196, 0.1057, 0], ["Bi", "4a", 0, 0.4088, 0.0123], ["Mn", "4a", 0, 0.1835, 0.4508], ["O", "4a", 0, 0.0531, 0.319], ["O", "4a", 0, 0.183, 0.7558], ["O", "8b", 0.1523, 0.4967, 0.7515], ["O", "8b", 0.1551, 0.2453, 0.3307]], "relaxed_in": "r²SCAN+U (U = 1.7 eV on Mn)", "starting_structure": "a calculated one from the Open Quantum Materials Database"}, "values": {"spontaneous_polarisation_μC_per_cm2": 16.9, "switching_barrier_upper_bound_meV_per_atom": 68.8, "polar_well_depth_upper_bound_meV_per_atom": null, "ideal_switching_field_upper_bound_MV_per_cm": null, "its_components_along_the_axes_μC_per_cm2": {"c": 16.9}, "quanta_between_branches_μC_per_cm2": {"c": 30.6}, "shifts_along_the_polarisation_Å": {"Ca": 0.24, "Bi": 0.31, "Mn": -0.03, "O1": 0.59, "O2": 0.31, "O3": 0.25, "O4": -0.7}, "reference_band_gap_eV": 2.14, "reference_energy_above_the_crystal_meV_per_atom": null, "reference_structure": {"space_group": "Cmcm", "cell": {"a": 8.913, "b": 12.885, "c": 5.649}, "sites": [["Ca", "8g", 0.1988, 0.1008, 0.25], ["Bi", "4c", 0, 0.4188, 0.25], ["Mn", "4c", 0, 0.8117, 0.25], ["O", "8e", 0.3503, 0, 0], ["O", "8f", 0, 0.1112, 0.5064], ["O", "8g", 0.1567, 0.7409, 0.25]]}}, "ground_state": {"method": "r²SCAN+U", "program": "dft", "energy_above_hull_meV_per_atom": 44, "magnetic_order": "ferromagnetic"}, "notes_on_the_results": {"notes": ["Relaxed with its symmetry held, the reference came out 68.8 meV per atom above the crystal. It is given with its own axes, origin and order of sites.", "The shifts of the crystal's sites run from the reference to the crystal, and are measured from the mean of the O atoms. The largest shift in any direction is 0.91 Å, of O.", "The ideal field, which is too unsure to be given as a value, came out as 75.2 MV/cm, from the path's steepest slope of the energy against the polarisation, with the whole crystal turning over at once. Real crystals switch at far lower fields, by moving the walls between domains, if they don't break down first.", "The path has a gap at every point that was calculated.", "Another reference, in space group P2_1/m, lies 133 meV per atom above the crystal. It gives no polarisation, since it came out with no gap, or one under 0.15 eV, which in a magnet may be a failing of the calculation.", "Another reference, in space group P-1, lies 224 meV per atom above the crystal. It gives no polarisation, since it came out with no gap, or one under 0.15 eV, which in a magnet may be a failing of the calculation.", "Another reference, in space group P2_1/m, lies 271 meV per atom above the crystal. It gives no polarisation, since it came out with no gap, or one under 0.15 eV, which in a magnet may be a failing of the calculation.", "With a U this crystal's electrons have several states, which weren't searched again in the reference. That could therefore lie lower, so its energy, the well's depth and the field aren't given as values. Where a reference slides back into the crystal, it is relaxed again from a symmetric filling of the orbitals, which can leave it tens of meV per atom too high."]}, "run_times": {"this_property": ["r²SCAN+U relaxation, 8 runs (20 atoms, spin-polarised): from 20 s (36 k-points, 2 steps) to 2.2 min (36 k-points, 18 steps) on 16 vCPUs, summing to 9.3 min.", "r²SCAN+U single point, 4 runs (20 atoms, spin-polarised): from 37 s (120 k-points) to 87 s (336 k-points) on 16 vCPUs (AMD EPYC), summing to 3.9 min.", "r²SCAN+U single point with band energies, 2 runs (20 atoms, 120 k-points, spin-polarised): 40 s (bands at 26 k-points) and 60 s (bands at 58 k-points) on 16 vCPUs (AMD EPYC).", "r²SCAN+U single point with Berry-phase polarisation, 7 runs (20 atoms, 80 k-points, spin-polarised): 63 to 88 s each on 16 vCPUs (AMD EPYC), summing to 8.7 min.", "Together these used 6.3 vCPU-hours."]}}